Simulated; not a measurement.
{"formula": "Ba4Nb2O9", "space_group": "P6_3/m", "property": "large polarons", "method": {"name": "r²SCAN, by Fröhlich's model and Feynman's solution of it, from the band masses, the Born charges and the vibrations at Γ", "program": "dft", "known_error": "In our tests on six simple semiconductors and halides, the electrons' coupling lay within 20% of the value that follows from measurements in five (listed by Devreese, arXiv:cond-mat/0004497) and was half of it in CuCl (whose measured phonon we took from memory), and holes, edges of d or f bands and compounds of Pb, Bi or Po weren't tested."}, "notes": ["Masses are in electron masses, at the polar phonons' energy from each band edge, and α is the Fröhlich coupling. The model leaves out short-range forces, which can trap a carrier whatever its α.", "The remaining notes are on the crystal's structure and ground state.", "In a wide-gap oxide of Ti, V, Nb, Ta, Mo or W, the gap in r²SCAN is typically 0 to 15% below the measured edge of absorption, by our tests."], "values": {"electron_frohlich_coupling": 3.86, "electron_polaron_binding_meV": 209, "electron_polaron_mass_m_e": 3.1, "hole_frohlich_coupling": null, "hole_polaron_binding_meV": null, "hole_polaron_mass_m_e": null, "mean_longitudinal_polar_phonon_meV": 51}, "structure": {"cell": {"a": 6.09, "c": 16.548}, "sites": [["Ba", "2a", 0, 0, 0.25], ["Ba", "2b", 0, 0, 0], ["Ba", "4f", "1/3", "2/3", 0.1352], ["Nb", "4f", "1/3", "2/3", 0.6591], ["O", "6h", 0.4731, 0.0431, 0.25], ["O", "12i", 0.1102, 0.3554, 0.6088]], "relaxed_in": "r²SCAN", "starting_structure": "a calculated one from the Materials Project"}, "ground_state": {"method": "r²SCAN", "program": "dft", "energy_above_hull_meV_per_atom": 0, "magnetic_order": "none"}, "notes_on_the_results": {"notes": ["ε∞ is 3.75 and ε₀ is 18.0, and 1/ε∞ − 1/ε₀, as a mean over directions, is 0.210. The longitudinal polar modes that screen most lie between 24 and 94 meV. One mean stands for them only roughly.", "Electrons, at M: the conductivity mass is 1.2, and α uses ⟨√m⟩² = 1.2. Summed over the polar modes, α is 3.86, and with a mean phonon of 51 meV the length √(ħ/2mω) is 8.0 Å. The polaron is bound by 209 meV, and its mass is 3.1. By direction and band, the masses run from about 0.70 to 2.2 or more, so one mass stands for them only roughly.", "Holes, at M: the conductivity mass is 4.8, and α uses ⟨√m⟩² = 4.7. Summed over the polar modes, α is 7.68, and with a mean phonon of 52 meV the length √(ħ/2mω) is 4.0 Å. The polaron is bound by 472 meV, and its mass is 280. With the band's anisotropy, the coupling adds to the polaron's mass, to first order, as α = 10.53 would in a round band. By direction and band, the masses run from about 1.7 to 26 or more, so one mass stands for them only roughly. The polaron's binding and mass are unsure, since so strongly coupled a carrier may well trap itself and hop, which a large polaron's model doesn't describe. Many carriers would lie further from the edge than the band was followed, so the conductivity mass and the polaron's mass are rough. None of these numbers for the holes counts as a value, since in r²SCAN another valley at Γ, or a flat stretch of the band, lies within 0.05 eV of their edge, and the model leaves that out.", "Each band within 0.12 eV of an edge is calculated out to 0.4 Å⁻¹ from it, and interpolated smoothly between the calculated directions. The conductivity mass is from the carriers' mean squared speed in those bands, by Boltzmann's weights. Their kT is set to two fifths of the phonons' energy, so that a parabolic band's current would be carried at that energy.", "For the coupling and the range of masses, a band is taken as a parabola in each direction, which understates α and the polaron's mass where it flattens further out. Where it doesn't reach the phonons' energy, the parabola is fitted where it comes nearest to that, and is rough. In the coupling, a split-off band counts by its Boltzmann factor at 300 K, or is left out if it's over 0.04 eV away and flat in some direction. A polaron's mass is the conductivity mass times the factor that Feynman's whole solution gives for the ellipsoid that best fits its band."]}, "run_times": {"this_property": ["r²SCAN DFPT Γ-point phonons, permittivity and Born charges with their ground state (30 atoms, 32 k-points): 12 min on 16 vCPUs (AMD EPYC).", "r²SCAN single point with band energies (30 atoms, 32 k-points, bands at 91 k-points): 21 s on 16 vCPUs (AMD EPYC).", "r²SCAN single point with band energies, 2 runs (30 atoms, 32 k-points, bands at 3 k-points): 27 s each on 4 vCPUs (Intel Xeon).", "Together these used 3.4 vCPU-hours."]}}